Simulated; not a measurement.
{"formula": "Sr5Ag2F12", "space_group": "C2/m", "property": "spin–orbit splittings at the band edges", "method": {"name": "r²SCAN with spin–orbit coupling", "program": "dft", "known_error": "In our tests on 11 semiconductors with no atom heavier than tellurium, r²SCAN's split-off energies were typically 5% under the measured ones (in Carrier and Wei, arXiv:cond-mat/0403409), while its gaps are usually too narrow, and its spin splittings have had only one test against measurement (Sakano et al., arXiv:1205.3005)."}, "notes": ["The bands, and so the gap, were made self-consistent with spin–orbit coupling, with no atom moved.", "The crystal has an inversion, which with time reversal keeps every level twofold, so no band's spins are split.", "The remaining notes are on the crystal's structure and ground state.", "r²SCAN puts Cu's and Ag's filled d levels too high, so such a compound's gap is typically 1 to 2 eV too narrow, and can close."], "structure": {"cell": {"a": 13.628, "b": 6.049, "c": 8.15, "beta": 107.98}, "sites": [["Ag", "4g", 0, 0.2253, 0], ["Sr", "2c", 0, 0, 0.5], ["Sr", "4i", 0.309, 0, 0.652], ["Sr", "4i", 0.3213, 0, 0.159], ["F", "4i", 0.0568, 0, 0.8018], ["F", "4i", 0.4943, 0, 0.7629], ["F", "8j", 0.1566, 0.2507, 0.5638], ["F", "8j", 0.183, 0.2694, 0.1023]], "relaxed_in": "r²SCAN", "starting_structure": "a calculated one from the Alexandria database"}, "values": {"r²SCAN_gap_without_the_coupling_eV": 3.17, "r²SCAN_gap_with_the_coupling_eV": 3.11, "valence_top_at": "Γ", "conduction_bottom_at": "Γ", "valence_spin_splitting_meV": 0, "valence_spin_splitting_coefficient_α_eV_Å": 0, "conduction_spin_splitting_meV": 0, "conduction_spin_splitting_coefficient_α_eV_Å": 0}, "ground_state": {"method": "r²SCAN", "program": "dft", "energy_above_hull_meV_per_atom": 105, "magnetic_order": "none"}, "notes_on_the_results": {"notes": ["Without the coupling, neither edge is a threefold level that lies clear of the other bands, so no split-off energy is given."]}, "run_times": {"this_property": ["r²SCAN+SOC single point with band energies (19 atoms, 36 k-points, with a search for the band edges over many further k-points): 18 s on 16 vCPUs (AMD EPYC)."]}}